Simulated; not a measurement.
{"formula": "CaFe0.25Mg0.75Si2O6", "space_group": "C2/c", "property": "random alloy", "of": {"alloy": "CaFe1-xMgxSi2O6", "x": 0.75}, "method": {"name": "r²SCAN+U (U = 2.5 eV on Fe) on a special quasirandom cell of 120 atoms, at 0 K and without the entropy of mixing; the gap is HSE06's without spin–orbit coupling, from that cell's highest filled level to its lowest empty one", "program": "The DFT code, and icet 4.0 for the arrangement", "known_error": "In our tests on 44 magnetic insulators of 3d metals, HSE06 missed the measured gap, mostly an edge of absorption, by 0.7 eV on average, and was usually too wide."}, "notes": ["The gap is that of one small arrangement, whose outermost levels may lie on a few atoms, so it can differ in a larger cell.", "In our tests two codes' mixing energies differed by up to 1.3 meV per atom, which here would be 0.07 eV in the interaction parameter.", "r²SCAN+U can choose the wrong magnetic order for an end member, or give one to a crystal that really has none.", "The cell holds only 3 Fe atoms, so it is a rough stand-in for a random alloy.", "The distances are means over each shared site's 6 nearest atoms."], "structure": {"cell": {"a": 9.785, "b": 8.936, "c": 5.262, "beta": 105.74}, "sites": [["Ca", "4e", 0, 0.1996, 0.25], [{"Fe": 0.25, "Mg": 0.75}, "4e", 0, 0.5916, 0.25], ["Si", "8f", 0.2132, 0.0932, 0.7679], ["O", "8f", 0.1167, 0.4115, 0.1454], ["O", "8f", 0.1379, 0.2495, 0.6786], ["O", "8f", 0.1495, 0.0178, 0.0027]], "relaxed_in": "r²SCAN+U", "starting_structure": "one between the relaxed CaFeSi2O6 and CaMgSi2O6, both begun in the structure of CaFeSi2O6, which is a measured one from the Crystallography Open Database"}, "values": {"band_gap_eV": 3.88, "mixing_energy_meV_per_atom": 0.6, "interaction_parameter_eV_per_shared_site": 0.034, "formation_energy_eV_per_atom": -3.194, "net_spin_moment_μB_per_atom": null, "mean_sizes_of_spin_moments_in_atomic_spheres_μB": {"Fe": 3.46}, "density_g_per_cm3": 3.37, "volume_Å3_per_atom": 11.07, "volume_above_vegards_law_percent": 0.0, "mean_nearest_neighbour_distances_Å": {"Fe–O": 2.13, "Mg–O": 2.08}}, "ground_state": {"method": "r²SCAN+U", "program": "dft", "energy_above_hull_meV_per_atom": 1}, "notes_on_the_results": {"notes": ["The cell's spins were started in the antiferromagnetic order that was found for CaFeSi2O6, with its ions' orbitals filled as in the end members. No other start was tried, so a lower state may exist, and a real alloy's spins may be disordered. The mixing energy is taken from each end member's own lowest state, which for CaMgSi2O6 has no moments.", "The cell's net moment of 0.03 μB per atom doesn't count as a value, since it depends on how this one arrangement shares the atoms between the two directions of spin.", "The structure is the supercell's average, in CaFeSi2O6's symmetry, and the atoms lie up to 0.08 Å from its sites. A learned potential took the relaxation's first steps, and DFT finished it.", "The formation energy is relative to fcc Ca, Fe's fitted energy, hcp Mg, diamond Si and O₂'s fitted energy.", "Another structure of this formula, one from the Materials Project in space group P1, is level with the crystal, and has nearly the same volume."]}, "run_times": {"this_property": ["r²SCAN+U single point, 9 runs: from 10 s (20 atoms, 48 k-points, light settings) to 21 s (20 atoms, 48 k-points, spin-polarised, light settings) on 4 vCPUs (AMD EPYC), summing to 2.5 min.", "r²SCAN+U single point, 12 runs (spin-polarised): from 7 s (20 atoms, 64 k-points, light settings) to 27 s (40 atoms, 90 k-points) on 16 vCPUs (AMD EPYC), summing to 2.4 min.", "r²SCAN+U search for the lowest filling of the orbitals, 2 runs (spin-polarised, light settings): 19 s (40 atoms, 6 k-points) and 36 s (20 atoms, 12 k-points) on 4 vCPUs (AMD EPYC).", "r²SCAN+U relaxation (20 atoms, 45 k-points, spin-polarised, 6 steps): 10 s on 16 vCPUs (AMD EPYC).", "r²SCAN+U single point with band energies, 2 runs (40 atoms, 90 k-points, spin-polarised): 35 s (bands at 25 k-points) and 73 s (bands at 81 k-points) on 16 vCPUs (AMD EPYC).", "The learned potential PET-MAD, first guess at the structure, which DFT may not use (20 atoms): 15 s on 4 vCPUs (Intel Xeon).", "r²SCAN single point (20 atoms, 45 k-points, spin-polarised): 16 s on 4 vCPUs (Intel Xeon).", "r²SCAN single point (20 atoms, 168 k-points): 7 s on 16 vCPUs (AMD EPYC).", "r²SCAN relaxation (20 atoms, 45 k-points, 5 steps): 7 s on 16 vCPUs (AMD EPYC).", "r²SCAN single point with band energies, 2 runs (20 atoms, 168 k-points): 9 s (bands at 6 k-points) and 14 s (bands at 105 k-points) on 16 vCPUs (AMD EPYC).", "The learned potential PET-OMat, relaxations of the shaken end members, with the choice of their supercell (120 atoms): 70 s on 4 vCPUs (Intel Xeon).", "icet and the learned potential PET-OMat, search for a special quasirandom structure, and its relaxation to start DFT from (120 atoms): 51 s on 4 vCPUs (AMD EPYC).", "r²SCAN+U relaxation, unconverged (120 atoms, 12 k-points, spin-polarised, 6 steps): 9.7 min on 16 vCPUs (AMD EPYC).", "r²SCAN+U relaxation (120 atoms, 12 k-points, spin-polarised, 4 steps): 6.1 min on 16 vCPUs (AMD EPYC).", "r²SCAN+U single point (120 atoms, 36 k-points, spin-polarised): 9.3 min on 16 vCPUs (AMD EPYC).", "r²SCAN+U single point with band energies, 2 runs (120 atoms, 36 k-points, spin-polarised): 12 min (bands at 51 k-points) and 14 min (bands at 52 k-points) on 16 vCPUs (AMD EPYC).", "HSE06 single point with band energies, 2 runs (120 atoms, 4 k-points, bands at 1 k-point, spin-polarised): 3.3 to 3.8 min each on 32 vCPUs (AMD EPYC).", "PBEsol+U single point, 2 runs (120 atoms, 4 k-points, spin-polarised): 42 to 50 s each on 16 vCPUs (AMD EPYC).", "PBEsol+U search for the lowest filling of the orbitals (120 atoms, 4 k-points, spin-polarised, light settings): 12 min on 16 vCPUs (AMD EPYC).", "Together these used 23 vCPU-hours.", "Its runs, timed or not, include those on its pure end members."]}}